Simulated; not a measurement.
{"formula": "CeCoAl4", "space_group": "Pmma", "property": "a calculation that gave no result", "of": {"calculation": "magnetocrystalline anisotropy", "settings": {"functional": "r2SCAN", "self-consistent": false}}, "method": {"name": "magnetocrystalline anisotropy, for the crystal as relaxed in r²SCAN", "program": "dft"}, "notes": ["The remaining notes are on the crystal's structure and ground state.", "r²SCAN leaves the 4f electron of trivalent Ce at the Fermi level, which can make an insulator a metal. A partly filled 4f shell has several states in r²SCAN, and a calculation can end in one that is up to 0.1 eV per atom above the lowest. r²SCAN puts the magnetic metals Cr, Fe and Co too low in energy beside many of their compounds, so one that has been made can seem unstable, most of all where that element is among its competing phases.", "r²SCAN can give a metal moments that are too large, or that the real one lacks, and can choose the wrong order."], "caution": "The crystal's structure or ground state is in some doubt; see the notes after the results.", "structure": {"cell": {"a": 7.586, "b": 4.035, "c": 6.864}, "sites": [["Ce", "2e", 0.25, 0, 0.3826], ["Co", "2e", 0.25, 0, 0.8108], ["Al", "2a", 0, 0, 0], ["Al", "2f", 0.25, 0.5, 0.0414], ["Al", "4j", 0.0699, 0.5, 0.7029]], "relaxed_in": "r²SCAN", "starting_structure": "a calculated one from the Materials Project"}, "ground_state": {"method": "r²SCAN", "program": "dft", "energy_above_hull_meV_per_atom": 5, "magnetic_order": "ferromagnetic", "kind_of_order_is_decided_in_this_method": false}, "notes_on_the_results": {"notes": ["The anisotropy is not settled, since the spins' response to spin–orbit coupling could not be solved.", "The remaining notes are on the crystal's structure and ground state.", "Learned potentials relaxed some other structures of this formula and put them higher, and DFT didn't calculate them, so one may still be lower.", "The magnetic order is undecided, since the states that were compared may fill their orbitals differently."]}, "run_times": {"this_calculation": ["r²SCAN single point with force-theorem magnetic anisotropy, stopped by an error (12 atoms, 250 k-points, spin-polarised): 1.7 min on 16 vCPUs (AMD EPYC)."]}}